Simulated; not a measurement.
{"formula": "Zr4Cu2S", "space_group": "C2/m", "property": "Bader charges", "method": {"name": "r²SCAN, with Bader's analysis of the density", "program": "our DFT code", "known_error": "In our tests on over 100 crystals, our DFT code's and VASP's mean charges of an element differed by 0.01 e in the median, and by about 0.3 e at most, in perchlorates, where our DFT code's match a calculation with all the electrons."}, "notes": ["A Bader charge is not an oxidation state: in a salt it's usually smaller, and in an alloy it also counts how the atoms share the space.", "Our own script averages the atoms' charges, and gives any maximum of the density on a bond between two like atoms of a non-metal or metalloid to those atoms.", "Electrons between the atoms, as in an electride, count as an atom's unless the density has a maximum there."], "structure": {"cell": {"a": 11.276, "b": 3.602, "c": 7.933, "beta": 124.93}, "sites": [["Zr", "4i", 0.088, 0, 0.3771], ["Zr", "4i", 0.3196, 0, 0.9082], ["Cu", "4i", 0.382, 0, 0.3335], ["S", "2a", 0, 0, 0]], "relaxed_in": "r²SCAN", "starting_structure": "a calculated one from the Alexandria database"}, "values": {"mean_charges_e": {"Zr": 1.24, "Cu": -1.58, "S": -1.8}, "mean_basin_volumes_Å3": {"Zr": 17.3, "Cu": 21.1, "S": 20.6}}, "ground_state": {"method": "r²SCAN", "program": "our DFT code", "energy_above_hull_meV_per_atom": 35, "magnetic_order": "none"}, "run_times": {"this_property": ["Our DFT code, r²SCAN single point with Bader charges (7 atoms, 756 k-points): 15 s on 16 vCPUs (AMD EPYC)."]}}